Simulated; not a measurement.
{"fragment": "CH2CCH(CH2)O", "formula": "C4H5O", "face": "Rh(100)", "about": "Part of a network of reactions for the thermal atomic layer deposition of Rh on itself. The slab was cut from the crystal at rev-vdW-DF2's lattice (a = 3.811 Å), and is 7.6 Å thick, with its lowest 60% of atoms held. In rev-vdW-DF2 its surface energy is 14% above that of the lowest face that was tried, (111). In rev-vdW-DF2's tests of this slab with Cl, CO and an adatom, a finer k-mesh than the energies' moved an energy of adsorption by up to 0.01 eV (0.6%), a wider cell (where the site was the same) by 0.007 eV (0.4%), and more held layers by 0.02 eV (1.1%), where the percentages are of those energies' mean size.", "method": "Plane-wave PAW DFT. rev-vdW-DF2 made the structures and vibrations, from starts that learned potentials proposed, and r²SCAN+rVV10, optB88-vdW and RPBE are single points on those structures. optB88-vdW is close kin to rev-vdW-DF2, so their agreement shows little, and RPBE has no dispersion, so it binds large fragments too weakly. A star marks what is adsorbed. Each fragment is alone in its cell on a clean face, where a film that grows is crowded and rough. Energies are electronic, with no zero-point energy unless they say so. The slab is Rh80, with its lowest 48 atoms held, in a cell of 1.16 nm² by 25 Å, with a dipole correction. Its k-mesh is 2×2 shifted for structures and 3×3 for energies, which are extrapolated from a Gaussian smearing of 0.2 eV. Each energy had a search for lower electronic states. rev-vdW-DF2's also tested for a magnet, and the other methods have spin only where it found one. Free molecules and solids were relaxed in rev-vdW-DF2 too, in cells and meshes of their own, and each method has one cutoff for them and the slab. Atoms count as bonded within 1.22 times the sum of their covalent radii plus 0.1 Å, and hollows of different stacking aren't told apart. Wavenumbers are with the slab held still, so by the reduced mass the stretch of a bond to one of its atoms is too low, by up to about half where that atom is much the lighter.", "search": "The learned potential PET-MAD relaxed 112 starts, which were made by docking it at random sites. It then tried 96 changes to the lowest. Another learned potential relaxed 144 more starts. DFT relaxed 5 of the proposed structures.", "known_errors": ["Against 9 binding energies of H, O and small molecules on Ru, Rh and Ir, derived from measurements, the mean absolute error was 0.33 eV (29% of the mean size) in rev-vdW-DF2, 0.49 (43%) in r²SCAN+rVV10, 0.33 (29%) in optB88-vdW and 0.29 (25%) in RPBE. In rev-vdW-DF2, all of them were too strong. RPBE's error is mostly that of NH₃ and two alkanes, which it binds too weakly or not at all. In rev-vdW-DF2, 7 differences between them of over 0.2 eV (0.61 on average) were 25% off, and 100% had the right sign. So rev-vdW-DF2 missed our pass mark (0.2 eV and 25%, with differences under 50% off and 85% right in sign). Trends between faces are barely tested. No measured case had a halogen, a precursor or a large ligand, or was on Mo or a compound.", "A random 75 early fragments were searched again, about three times as hard and from another seed. In rev-vdW-DF2 that found a state over 0.1 eV lower (3% of a mean formation energy) in 6 of them, by at most 0.8 eV. The larger ones among them had had about 50 to 65 starts on PET-MAD, where later ones have 112."], "first_starts_that_became_something_else_on_PET-MAD": {"CH2CC(CH2)O* + H*": 18, "CHCCH2CHO* + H*": 3, "cyclo[CH(CCH2)CH2O]*": 2, "CH2CHC(CH2)O*": 2, "others": 4}, "formation_energy_eV": {"reaction": "4 CH4(g) + H2O(g) → CH2CCH(CH2)O* + 6.5 H2(g)", "rev-vdW-DF2": 3.77, "r²SCAN+rVV10": 3.95, "optB88-vdW": 3.8, "RPBE": 5.84, "range": "2.07 eV, 48% of their mean size (0.18 eV without RPBE)", "signs": "agree"}, "in_rev-vdW-DF2": {"bonded": "C to 2 Rh (×2); H to 1 Rh; C to 1 Rh; O to 2 Rh", "bonds_to_the_slab_Å": {"C1–Rh(s)": [2.2, 2.43], "H2–Rh(s)": [2.01], "C4–Rh(s)": [2.01, 2.05], "C7–Rh(s)": [2.1], "O10–Rh(s)": [2.04, 2.12]}, "own_bonds_Å": {"C1–C4": 1.42, "C4–C5": 1.5, "C5–C7": 1.52, "C5–O10": 1.47}, "bader_charge_e": -0.76, "bader_charges_e": {"C1": -0.16, "C4": -0.2, "C5": 0.45, "C7": -0.14, "O10": -0.87}, "work_function_eV": {"clean": 5.37, "with_it": 4.83}, "d_band_centre_of_the_bonded_atoms_when_clean_eV": -1.69, "largest_move_of_a_slab_atom_Å": 0.24, "wavenumbers_cm-1": "129 189 224 259 330 368 420 424 495 526 601 645 680 818 839 937 945 1021 1040 1069 1199 1215 1273 1368 1381 2537 2859 2927 2983 3021", "poses_and_their_eV_above_it_on_the_structures_mesh": [["C to 2 Rh (×2); H to 1 Rh; C to 1 Rh; O to 2 Rh", 0.0], ["C to 2 Rh (×2); C to 1 Rh; O to 2 Rh", 0.09], ["C to 2 Rh (×2); H to 1 Rh; C to 1 Rh; O to 2 Rh", 0.11], ["C to 1 Rh (×2); C to 2 Rh; O to 2 Rh", 0.12], ["C to 1 Rh (×2); C to 2 Rh; O to 1 Rh", 0.19]], "structure_Å": "C1 0.00 0.00 1.87; H2 0.41 -1.06 1.83; H3 -0.75 0.12 2.66; C4 0.92 1.04 1.58; C5 1.22 2.34 2.28; H6 1.44 2.19 3.36; C7 0.17 3.43 2.09; H8 -0.78 3.14 2.57; H9 0.52 4.38 2.53; O10 2.48 2.68 1.63; Rh(s) -0.38 -1.57 0.05; Rh(s) -0.45 1.17 0.06; Rh(s) 2.40 1.09 0.22; Rh(s) -0.31 3.85 0.08; Rh(s) 2.38 3.96 0.05"}, "run_times": ["a search for a fragment's poses with the learned potential PET-MAD (90 atoms): 816 s on 16 vCPUs (Intel Xeon).", "relaxations with a learned potential, and not DFT (90 atoms): 26 s on one shared H100.", "rev-vdW-DF2 relaxation of a slab, 6 runs (80 to 90 atoms): 67 to 480 s each on 16 vCPUs (AMD EPYC, Intel Xeon).", "rev-vdW-DF2 single point on a slab, with a search for lower electronic states, 3 runs (80 to 90 atoms): 36 to 928 s each on 16 vCPUs (AMD EPYC, Intel Xeon).", "r²SCAN+rVV10 single point on a slab, with a search for lower electronic states, 2 runs (80 to 90 atoms): 157 to 395 s each on 16 vCPUs (AMD EPYC, Intel Xeon).", "optB88-vdW single point on a slab, with a search for lower electronic states, 2 runs (80 to 90 atoms): 104 to 129 s each on 16 vCPUs (AMD EPYC, Intel Xeon).", "RPBE single point on a slab, with a search for lower electronic states, 2 runs (80 to 90 atoms): 61 to 153 s each on 16 vCPUs (AMD EPYC, Intel Xeon).", "rev-vdW-DF2 force constants of an adsorbate by finite differences in the DFT code, 2 runs (90 atoms): 1,004 to 2,079 s each on 16 vCPUs (AMD EPYC, Intel Xeon)."]}